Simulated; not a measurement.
{"formula": "Zr4IrZn", "space_group": "I422", "property": "relaxed structure and formation energy", "method": {"name": "r²SCAN", "program": "dft", "known_error": "On alloys and other crystals with few anions or none in our tests, it missed measured formation enthalpies by 0.05 eV per atom and volumes by 1.5% on average. Its competing phases and elements may have used any of our builds. Put on one zero, their energies agreed within 0.13 meV per atom in nine of ten, but about one magnetic run in fifty ended in another state."}, "notes": ["A learned potential took the relaxation's first steps, and DFT finished it. No distortion of lower symmetry was looked for, except any that an order of spins or orbitals brings, so the crystal may be unstable against one.", "The values with spin–orbit coupling rest on a further run, with no atom moved. All the others leave it out.", "The hull is built from a list of measured and predicted phases of these elements, in the same method. Most of those were relaxed by a learned potential and then loosely by DFT, which in a few left the potential's cell as it was.", "In our tests the cohesive energies of 22 transition metals missed by 0.4 eV per atom on average, and a compound carries its elements' errors in proportion.", "The states at the Fermi level are averaged over about 0.1 eV.", "The formation energy is relative to ω-Zr (lower in r²SCAN than its usual form), fcc Ir and hcp Zn.", "Our list of phases has no other structure of this formula, so none was compared."], "structure": {"cell": {"a": 6.682, "c": 5.338}, "sites": [["Zr", "8j", 0.3393, 0.8393, 0.25], ["Ir", "2a", 0, 0, 0], ["Zn", "2b", 0, 0, 0.5]], "relaxed_in": "r²SCAN", "before_relaxation": {"source": "a calculated one from the Alexandria database", "space_group": "I422", "cell": {"a": 6.716, "c": 5.349}, "sites": [["Zr", "8j", 0.34, 0.84, 0.25], ["Ir", "2a", 0, 0, 0], ["Zn", "2b", 0, 0, 0.5]]}}, "values": {"formation_energy_eV_per_atom": -0.446, "energy_above_hull_meV_per_atom": 44, "cohesive_energy_eV_per_atom": 5.67, "band_gap_eV": 0.0, "states_at_fermi_level_per_eV_per_atom": 0.95, "unenhanced_sommerfeld_coefficient_mJ_per_K2_per_mol_of_atoms": 2.23, "density_g_per_cm3": 8.67, "volume_Å3_per_atom": 19.86, "magnetic_order": "none", "formation_energy_with_spin_orbit_eV_per_atom": -0.447, "band_gap_with_spin_orbit_eV": 0.0, "states_at_fermi_level_with_spin_orbit_per_eV_per_atom": 0.92, "dimensions_of_bonding": 3, "is_polar": false, "nearest_neighbours_Å": {"Ir–Zn": 2.67, "Zr–Ir": 2.84}, "neighbours": {"Zr": "2 Ir at 2.84 Å, 2 Zn at 2.84 Å and 11 Zr at 3.04 to 3.55 Å", "Ir": "2 Zn at 2.67 Å and 8 Zr at 2.84 Å", "Zn": "2 Ir at 2.67 Å and 8 Zr at 2.84 Å"}, "lowest_mixture_of_other_formulas": [{"formula": "Zr2Ir", "space_group": "Pnma", "share_of_atoms": 0.5, "formation_energy_eV_per_atom": -0.765, "structure_is_from": "Alexandria"}, {"formula": "ZrZn", "space_group": "Pm-3m", "share_of_atoms": 0.333, "formation_energy_eV_per_atom": -0.322, "structure_is_from": "the Materials Project"}, {"formula": "Zr", "share_of_atoms": 0.167}], "energy_above_that_mixture_meV_per_atom": 44}, "notes_on_the_results": {"notes": ["No lower state came from starting with parallel or opposed spins."]}, "run_times": {"relaxation_and_ground_state": ["The learned potential PET-MAD, first guess at the structure, which DFT may not use (6 atoms): 12 s on 4 vCPUs (AMD EPYC).", "r²SCAN single point, 16 runs: from 7 s (6 atoms, 256 k-points, light settings) to 35 s (12 atoms, 128 k-points, spin-polarised, light settings) on 4 vCPUs (AMD EPYC), summing to 5.1 min.", "r²SCAN relaxation (6 atoms, 7×7×7 k-mesh, 5 steps): 16 s on 4 vCPUs (AMD EPYC).", "r²SCAN single point with band energies (6 atoms, 360 k-points, bands at 163 k-points): 23 s on 4 vCPUs (AMD EPYC).", "r²SCAN single point with density of states (6 atoms, 6×6×6 k-mesh, 12×12×12 k-mesh for the density of states): 15 s on 4 vCPUs (AMD EPYC).", "r²SCAN+SOC single point with density of states (6 atoms, 6×6×6 k-mesh, 12×12×12 k-mesh for the density of states): 17 s on 16 vCPUs (AMD EPYC).", "Together these used 29 vCPU-minutes."]}}